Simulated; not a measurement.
{"formula": "Ba2(BO3)Br", "space_group": "P-3m1", "property": "point defect", "of": {"defect": "B vacancy"}, "method": {"name": "HSE06 supercell at one k-point, with the atoms held where r²SCAN left them after a search in PBEsol, and corrected for its size", "program": "VASP 6.6.1, with our DFT code for the band gap and the permittivities, and pydefect 0.10.1 for the correction"}, "notes": ["Charges from +3 to −3 were calculated, in a supercell of 56 atoms whose images lie 11.1 Å apart. There, at one mean-value k-point, away from Γ, VASP relaxed 37 defect structures with PBEsol, and then, with r²SCAN, the best at each charge that the defect held. A relaxation stops, often at its first step in the second functional, once it is predicted to gain under 4 meV more in the first or 8 meV in the second, and that gain is counted. One that runs out of steps may have up to 50 meV left. The size correction (after Kumagai and Oba) uses a static permittivity of 7.5 to 9.5 by axis.", "VASP then ran HSE06 on six of the defect's structures and on the perfect cell, with the atoms held. Those are the states that were stable in r²SCAN or might become so, and the hybrid hasn't tested any other charge. The valence-band top is the perfect cell's highest level, moved by r²SCAN's step from its k-point to the true top, and the gap of 4.9 eV is HSE06's by our DFT code.", "Only the nearest neighbours are listed, so longer bonds may be left out.", "The remaining notes are on the crystal's structure and ground state.", "The gap in r²SCAN is typically 20 to 30% too narrow, by our tests."], "caution": "Some of these results are doubtful; see the notes after them.", "values": {"host_band_gap_eV": 4.89, "stable_charges": [2, 1, -1, -3], "transition_levels": [{"charges": "+2/+1", "above_valence_band_eV": 0.61, "below_conduction_band_eV": 4.28}, {"charges": "+1/-1", "above_valence_band_eV": 2.31, "below_conduction_band_eV": 2.57}, {"charges": "-1/-3", "above_valence_band_eV": 3.23, "below_conduction_band_eV": 1.66}]}, "structure": {"cell": {"a": 5.527, "c": 11.089}, "sites": [["Ba", "2d", "1/3", "2/3", 0.0733], ["Ba", "2d", "1/3", "2/3", 0.7019], ["B", "2c", 0, 0, 0.1322], ["O", "6i", 0.1449, 0.8551, 0.8681], ["Br", "2d", "1/3", "2/3", 0.3874]], "relaxed_in": "r²SCAN", "starting_structure": "a calculated one from the Open Quantum Materials Database"}, "ground_state": {"method": "r²SCAN", "program": "our DFT code", "energy_above_hull_meV_per_atom": 0, "magnetic_order": "none"}, "notes_on_the_results": {"notes": ["As the Fermi level rises through the gap, the defect's charge goes from +2 to +1, then −1, then −3. (+2/+1) lies 0.61 eV above the valence-band top and 4.28 eV below the conduction-band bottom. (+1/−1) lies 2.31 eV above the valence-band top and 2.57 eV below the conduction-band bottom. It takes more than one electron at once (negative U), and there the charge 0 lies 0.19 eV higher. (−1/−3) lies 3.23 eV above the valence-band top and 1.66 eV below the conduction-band bottom. It takes more than one electron at once (negative U), and there the charge −2 lies 0.21 eV higher.", "Counting from the valence-band top, the study from r²SCAN's energies, in the same gap, has (+2/+1) at 0.61 eV; (+1/0) at 2.21 eV; (0/−1) at 2.23 eV; (−1/−2) at 3.13 eV; (−2/−3) at 3.23 eV.", "At a charge of −3, its 3 nearest O (at first 1.39 Å away) move about 0.4 Å outwards. At a charge of −1, its 3 nearest O (at first 1.39 Å away) move by up to 0.5 Å outwards and 0.2 Å inwards, and two O have formed a bond of 1.49 Å. At a charge of +1, one O atom nearby moves 1.3 Å, into the empty site, and then has 2 O at 1.46 Å. At a charge of +2, with one unpaired electron and 97% of the atoms' spin on three O, one O atom nearby moves 1.3 Å, into the empty site, and then has 2 O at 1.35 Å.", "At a charge of +2, HSE06 leaves a force of 1.1 eV/Å, net of any in the perfect cell, on an atom, so that state might gain up to some tenths of an eV by relaxing.", "At a charge of +2 and 0 at least one starting structure didn't settle, or rearranged the whole cell, and is left out. At a charge of −1 or above, the vacancy's holes can bond the anions around it in many ways. So further starting structures brought those anions together, or moved one towards the empty site. The most promising new structures, if any, were also relaxed in r²SCAN, and count where it finds them clearly lower. A still lower one isn't ruled out.", "In the study in r²SCAN, the last hole at a charge of +2 is bound hardly more deeply, if at all, than one that traps itself in the perfect crystal, which gains 0.50 eV with its self-interaction avoided. So it may belong or pass to the host, and that charge may not be stable. HSE06 often makes so wide a gap too narrow, by a few tenths of an eV or, in the widest, by over 2 eV, so levels may lie further from one edge or both than is given, and one just inside the true gap may be missed."], "on_the_method": {"known_error": "This sort of defect wasn't checked systematically, but donors' levels deeper than 0.1 eV were 0.3 eV from measured ones on average, and anion vacancies' 0.5 eV."}}, "run_times": {"this_property": ["Our DFT code, r²SCAN single point (14 atoms, 36 k-points): 6 s on 4 vCPUs (Intel Xeon).", "Our DFT code, HSE06 single point with band energies (14 atoms, 36 k-points, bands at 1 k-point): 27 s on 16 vCPUs (Intel Xeon).", "Our DFT code, r²SCAN single point with band energies (14 atoms, 81 k-points, bands at 4 k-points): 6 s on 4 vCPUs (Intel Xeon).", "Our DFT code, r²SCAN DFPT Γ-point phonons, permittivity and Born charges with their ground state (14 atoms, 36 k-points, further k-points of its own for the field's response): 22 s on 16 vCPUs (AMD EPYC).", "pydefect, finite-size charge corrections, 42 runs: 1 to 4 s each on 4 vCPUs, summing to 1.7 min.", "Its runs, timed or not, include those on the perfect crystal, and the semilocal search for the defect's structures."]}}